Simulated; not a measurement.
{"formula": "ZrPt2Zn3", "space_group": "P6/mmm", "property": "Bader charges", "method": {"name": "r²SCAN, with Bader's analysis of the density", "program": "our DFT code", "known_error": "In our tests on over 100 crystals, our DFT code's and VASP's mean charges of an element differed by 0.01 e in the median, and by about 0.3 e at most, in perchlorates, where our DFT code's match a calculation with all the electrons."}, "notes": ["A Bader charge is not an oxidation state: in a salt it's usually smaller, and in an alloy it also counts how the atoms share the space.", "Our own script averages the atoms' charges, and gives any maximum of the density on a bond between two like atoms of a non-metal or metalloid to those atoms.", "Electrons between the atoms, as in an electride, count as an atom's unless the density has a maximum there.", "The values leave out spin–orbit coupling."], "structure": {"cell": {"a": 5.068, "c": 4.32}, "sites": [["Zr", "1a", 0, 0, 0], ["Pt", "2c", "1/3", "2/3", 0], ["Zn", "3g", 0.5, 0, 0.5]], "relaxed_in": "r²SCAN", "starting_structure": "a calculated one from the Alexandria database"}, "values": {"mean_charges_e": {"Zr": 1.68, "Pt": -1.19, "Zn": 0.23}, "mean_basin_volumes_Å3": {"Zr": 16.0, "Pt": 20.4, "Zn": 13.1}}, "ground_state": {"method": "r²SCAN", "program": "our DFT code", "energy_above_hull_meV_per_atom": 24, "magnetic_order": "none"}, "run_times": {"this_property": ["Our DFT code, r²SCAN single point with Bader charges (6 atoms, 1,200 k-points): 16 s on 4 vCPUs (AMD EPYC)."]}}